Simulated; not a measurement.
{"formula": "Tb(SO4)F·H2O", "space_group": "P2_1/c", "property": "lattice thermal conductivity", "of": {"temperature_K": 600}, "method": {"name": "the phonons' Boltzmann equation with three-phonon, four-phonon and isotope scattering, and wave-like tunnelling between branches, on forces from r²SCAN", "program": "Our DFT code, phono3py 4.13 and FourPhonon 1.3, with our own scripts for the force constants", "known_error": "In our tests near 300 K, some in PBEsol, crystals that were too anharmonic for this method or had imaginary modes came out at 0.3 to 4 times the measured value."}, "notes": ["Wavevectors q are in the reciprocal axes of the conventional cell.", "Our tests of these vibrations against measurement had no crystal with a partly filled 4f shell in the core.", "The remaining notes are on the crystal's structure and ground state.", "Tb is calculated as trivalent, with its 4f electrons held in the core, so their moment and levels are left out. Its PAW file is pslibrary's, regenerated with an added f projector that was set by agreement with VASP.", "Tb's filled 4f level can really lie above the anions' bands, and narrow the gap greatly.", "The gap in r²SCAN is usually too narrow, unless a real 4f level lies inside it."], "caution": "Some of these results are doubtful; see the notes after them.", "values": {"conductivity_W_per_m_K": null}, "structure": {"cell": {"a": 4.979, "b": 7.321, "c": 12.084, "beta": 107.31}, "sites": [["Tb", "4e", 0.0277, 0.2091, 0.3117], ["H", "4e", 0.2447, 0.4953, 0.5965], ["H", "4e", 0.3412, 0.6703, 0.5425], ["S", "4e", 0.4024, 0.1412, 0.6131], ["O", "4e", 0.211, 0.6247, 0.5819], ["O", "4e", 0.2364, 0.5254, 0.103], ["O", "4e", 0.2926, 0.5989, 0.834], ["O", "4e", 0.3182, 0.2215, 0.1864], ["O", "4e", 0.3639, 0.2201, 0.4966], ["F", "4e", 0.1711, 0.5007, 0.3205]], "relaxed_in": "r²SCAN", "starting_structure": "a measured one from the Crystallography Open Database"}, "ground_state": {"method": "r²SCAN", "program": "our DFT code", "energy_above_hull_meV_per_atom": 0, "magnetic_order_without_4f_moments": "none"}, "notes_on_the_results": {"notes": ["The conductivity isn't settled, since at 600 K the calculated widths of its phonons are on average 74.6% of their frequencies, counting none as over 100%, and we trust this perturbation theory only up to 8%. Without four-phonon scattering, whose calculated rates are unsure once they are so high, the mean width would be 9.3%. The fitted force constants give no imaginary phonon.", "The mesh of phonons is too coarse for it. The solution itself came to 1.22 W/(m K), as a mean over directions. That and the figures below may be far off, and count as no values. In our tests, crystals that were too anharmonic mostly came out at 0.4 to 0.9 times their measured conductivities, but CuI at 4 times. The force constants were fitted to the forces in 70 randomly displaced supercells, with Born charges found by perturbation theory in our DFT code with r²SCAN.", "By direction, the solution came to 1.17 W/(m K) along a, 1.61 along b and 1.07 along c, and its principal values are 0.71, 1.34 and 1.61. The lowest lies 32° from the normal to a and b.", "The heat capacity is 3.18 MJ/(m³ K). In displacements as large as classical thermal motion's, the cubic forces are 21% of the harmonic ones. The strongest bonds set that figure, which says little of a loosely held atom. Over all the modes, most of which carry little heat, the phonons' widths are on average 74.6% of their frequencies, and would be 9.3% without four-phonon scattering. Four-phonon collisions make 69% of the scattering of those that carry the heat.", "Half of the heat is carried by phonons below 45 cm⁻¹, and nine tenths below 139, in a spectrum that reaches 3709 and whose widest gap runs from 1623 to 3600. Half is carried by free paths of over 1.9 nm, in modes that hold 0.31% of the heat capacity. Half is carried by phonons that are faster than 2.7 km/s, and half by those that live longer than 0.69 ps. These medians follow whichever modes still carry the heat, so more scattering can raise them. Those figures are of the mean over directions. In the worst one, half of the heat is carried by modes that hold 0.20% of the heat capacity, and the carriers' velocities have a median component that way of 1.8 km/s, and their lifetimes a median of 0.45 ps. In the best, those are 0.10%, 2.6 km/s and 0.74 ps.", "By frequency, in steps of 200 cm⁻¹ from zero, the shares of the heat are 91, 1, 0, 0, 0 and 6%, with 1% above 1200. By branch, counted from the lowest at each wavevector, the first 6 carry 16, 38, 17, 7, 5 and 2%, and the other 114 together 15%.", "These are the 8 modes with the largest shares of the heat on this mesh of 105 wavevectors, each with its number of equivalent wavevectors, its frequency, speed and lifetime, and their joint share: branch 2 at q = (0, 1/5, 0), ×2, 29 cm⁻¹, 3.1 km/s, 4.1 ps, 9.7%; branch 3 at q = (0, 1/5, 0), ×2, 46 cm⁻¹, 4.2 km/s, 1.9 ps, 8.2%; branch 2 at q = (1/7, 0, 0), ×2, 33 cm⁻¹, 3.2 km/s, 2.5 ps, 7.0%; branch 2 at q = (0, 0, 1/3), ×2, 28 cm⁻¹, 3.2 km/s, 1.9 ps, 5.5%; branch 3 at q = (1/7, 0, 0), ×2, 44 cm⁻¹, 3.7 km/s, 1.5 ps, 5.3%; branch 2 at q = (0, 1/5, 1/3), ×4, 42 cm⁻¹, 3.0 km/s, 0.68 ps, 2.9%; branch 1 at q = (1/7, 1/5, 0), ×4, 39 cm⁻¹, 2.6 km/s, 0.78 ps, 2.4%; branch 2 at q = (1/7, 0, −1/3), ×2, 34 cm⁻¹, 2.7 km/s, 1.1 ps, 2.4%. The modes nearest Γ also stand for the longer waves that the mesh misses, so their shares, and those of the lowest frequencies, depend on the mesh. The four-phonon rates are sampled at random, so the lifetime and share of a mode that is scattered mostly that way can be far off.", "It would be 41% higher without four-phonon scattering, the same with one isotope of each element, and the same by relaxation times. Tunnelling between modes gives 89% of it, or 1.1 W/(m K), which is left out of the shares of the heat above. Our own correction for the longest sound waves, which phono3py's mesh samples poorly, gives 3% of the conductivity. In grains of 100 nm, whose walls scatter every phonon, it is 1.22 W/(m K), or 100% as much. That includes 1.1 W/(m K) of tunnelling, which was calculated again with the walls' scattering added to the modes' widths. Of the heat in those grains, tunnelling aside, half is carried below 46 cm⁻¹ and nine tenths below 152, and the lowest three branches carry 70%. With tunnelling, the conductivity within such a grain is 1.17 W/(m K) along a, 1.60 along b and 1.07 along c. Tunnelling isn't calculated again for the mean values without four-phonon scattering and with one isotope of each element, but is held at 1.1 W/(m K).", "By the fitted force constants, the lowest optical mode at Γ is 55 cm⁻¹, moving the atoms mostly along b, with 68% of its kinetic energy on Tb and 19% on O; and the lowest mode of the waves that double the cell, at q = (0, 0, 1/2), is 32 cm⁻¹, moving the atoms mostly along b, with 58% of its kinetic energy on Tb and 25% on O. Under 40 cm⁻¹ the fit can be off by tens of cm⁻¹, and can hide a weak instability. A mode can be low because its atoms are heavy, so these shares needn't show which atom is held most loosely.", "At 600 K its phonons are strongly damped. Heat then also shifts their frequencies, which is left out, and can change the value by a third or more. The widths and the four-phonon share may be too high, and the conductivity too low, since the crystal has stiff bonds, with phonons up to 3709 cm⁻¹, and where such bonds swing, as in a molecular ion, this method can overstate four-phonon scattering. The 4f levels of Tb, which scatter phonons and hold heat in a real crystal, are left out. Hydrogen's zero-point motion is large, and its effect on the force constants is left out. In our test, r²SCAN gave LiH 1.5 times its measured conductivity, and NaH 3 times a pressed pellet's.", "A separate calculation of its harmonic spectrum, by frozen waves, found no imaginary mode at its own wavevectors."]}, "run_times": {"this_property": ["Drawing of randomly displaced supercells: 4 s on 4 vCPUs (AMD EPYC).", "Our DFT code, r²SCAN single point, 74 runs: from 6 s (120 atoms, 3 k-points) to 99 s (200 atoms, 6 k-points) on 16 vCPUs, summing to 29 min.", "Our DFT code, r²SCAN DFPT permittivity and Born charges with their ground state (40 atoms, 30 k-points): 4.3 min on 16 vCPUs (Intel Xeon).", "phono3py and FourPhonon, phonon Boltzmann transport with three-phonon scattering and randomly sampled four-phonon processes, after a fit of force constants to given forces (40 atoms, 105 three-phonon q-points): 12 min on 16 vCPUs (AMD EPYC).", "Together these used 12 vCPU-hours."]}}